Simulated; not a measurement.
{"formula": "SiO2", "space_group": "P3_221", "property": "core-level shift in X-ray photoemission", "of": {"line": "Si 2p", "reference": "silicon, in space group 227"}, "method": {"name": "r²SCAN without spin–orbit coupling, with a core electron taken out of one atom in a supercell of 54 atoms, and the valence electrons relaxed (ΔSCF). Our own script subtracts the reference crystal's result", "program": "VASP 6.6.1, with our DFT code and pydefect 0.10.1 for a charged supercell's images", "known_error": "In our tests on 16 lines of oxides with a gap, 11 shifts were 0.4 to 1.5 eV above the measured ones, by 1.1 on average, and the others, which were Ti's and those of the narrow-gap Bi₂O₂Se, were up to 0.8 below them."}, "notes": ["The hole leaves the supercell charged. The screening part includes a correction of +0.95 eV for its periodic images, with the electrons' permittivity of 2.4 that our DFT code gives in r²SCAN.", "Where Si is bonded to oxygen or fluorine, as here, its line is less sure than usual. In our tests on oxides, a second code's shifts differed from VASP's by 0.3 to 0.5 eV.", "Counted from the valence band's top, as the known error's measurements of such crystals are too, a shift tells as much of that top as of the atom's charge. Counted from the Fermi level, as most spectra are, the line would lie higher by up to that top's real distance from the conduction band. The top is r²SCAN's, whose error differs between kinds of state, so a small shift between two crystals with unlike tops may be the functional's.", "The reference is counted from its valence band's top, so the shift is higher than it would be from its Fermi level, by up to its gap. The reference's hole is corrected for its periodic images, and that is subtracted with it.", "A positive shift is a higher binding energy than the reference's. The initial-state part is from the level's depth in the ground state, and the screening part is positive where the hole is screened less well than in the reference. Satellites, vibrations and surfaces are left out.", "The level's depth is from the crystal's own cell, and the screening part from two runs of the supercell with the same settings, with the hole and without. There the hole's atom is a species of its own, and the others may have softer PAW files.", "The reference was calculated at its measured structure.", "The remaining notes are on the crystal's structure and ground state.", "The gap in r²SCAN is typically 20 to 30% too narrow, by our tests."], "values": {"binding_energy_from_the_valence_band_top_eV": 99.91, "binding_energy_shift_eV": 1.12, "initial_state_part_eV": -1.61, "screening_part_eV": 2.73, "counted_from": "the valence band's top", "reference_counted_from": "the valence band's top"}, "structure": {"cell": {"a": 4.923, "c": 5.418}, "sites": [["Si", "3a", 0.4693, 0, "2/3"], ["O", "6c", 0.1448, 0.7315, 0.5483]], "relaxed_in": "r²SCAN", "starting_structure": "a measured one from the Crystallography Open Database"}, "ground_state": {"method": "r²SCAN", "program": "our DFT code", "energy_above_hull_meV_per_atom": 0, "magnetic_order": "none"}, "run_times": {"this_property": ["Our DFT code, r²SCAN DFPT permittivity and Born charges with their ground state (9 atoms, 5×5×5 k-mesh, 5×5×5 k-mesh for the density and further k-points of its own for the field's response): 6 s on 16 vCPUs (AMD EPYC).", "Our DFT code, r²SCAN DFPT permittivity and Born charges with their ground state (2 atoms, 9×9×9 k-mesh, 9×9×9 k-mesh for the density and further k-points of its own for the field's response): 3 s on 4 vCPUs (AMD EPYC).", "pydefect, image-charge correction, 2 runs: 2 s each on 4 vCPUs (AMD EPYC).", "Its runs, timed or not, include those on its reference."]}}